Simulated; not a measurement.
{"formula": "CaSb2O6", "space_group": "P-31m", "property": "point defect", "of": {"defect": "interstitial Ca"}, "method": {"name": "r²SCAN supercell at one k-point, searched from several starting structures in PBEsol, relaxed in VASP, given its energies by single points in our DFT code, corrected for its size, and set against HSE06's band edges", "program": "VASP 6.6.1 for the supercells' structures, with our DFT code for their energies, our DFT code for the band edges and the permittivity, and pydefect 0.10.1 for the correction", "known_error": "This sort of defect wasn't checked systematically, but donors' levels deeper than 0.1 eV were 0.4 eV from measured ones on average, and anion vacancies' 0.6 eV; formation energies were 0.5 eV off for Schottky and Frenkel pairs, nearly all in halides, and a like calculation of neutral oxygen vacancies was 0.8 eV off. All those tests but the oxygen vacancies' had VASP's energies for the supercells, and not our DFT code's. The cells weren't relaxed again in our DFT code, which would usually change the energies only slightly."}, "notes": ["Charges from +2 to 0 were calculated, in a supercell of 72 atoms whose images lie 10.1 Å apart. There, at one mean-value k-point, away from Γ, VASP relaxed seven defect structures with PBEsol, and then, with r²SCAN, the best at each charge that the defect held. A relaxation stops, often at its first step in the second functional, once it is predicted to gain under 4 meV more in the first or 8 meV in the second, and that gain is counted. One that runs out of steps may have up to 50 meV left. The size correction (after Kumagai and Oba) uses a static permittivity of 7.1 to 9.8 by axis.", "Only its likeliest places were calculated, so a lower one may have been missed. Only the nearest neighbours are listed, so longer bonds may be left out. HSE06 often makes so wide a gap too narrow, by a few tenths of an eV or, in the widest, by over 2 eV, so levels may lie further from one edge or both than is given, and one just inside the true gap may be missed. The edges' error also passes into the formation energies of charged states, and of those with a shallow or localised carrier.", "The remaining notes are on the crystal's structure and ground state.", "The gap in r²SCAN is typically 20 to 30% too narrow, by our tests."], "caution": "Some of these results are doubtful; see the notes after them.", "values": {"host_band_gap_eV": 4.78, "stable_charges": [2, 1], "further_charges_may_be_stable": true, "transition_levels": [{"charges": "+2/+1", "above_valence_band_eV": null, "below_conduction_band_eV": null}], "formation_energy_with_fermi_level_at_valence_band_top_eV": {"+2": -3.74, "+1": null}, "formation_energy_with_fermi_level_in_mid_gap_eV": 1.05, "growth_for_these_energies": {"favours_the_defect": "most", "chemical_potentials_from_elements_at_0_K_eV": {"Ca": -5.19}, "in_equilibrium_with": ["solid Ca₂Sb₂O₇ from the Materials Project", "solid Sb₂O₃ from the Materials Project"]}, "opposite_growth": {"chemical_potentials_from_elements_at_0_K_eV": {"Ca": -7.44}, "in_equilibrium_with": ["O₂ gas at 1000 K and 1 bar", "solid SbO₂ from the Materials Project"], "adds_to_formation_energy_eV": 2.25}, "unpaired_electrons": {"+2": 0, "+1": 1}}, "structure": {"cell": {"a": 5.257, "c": 5.032}, "sites": [["Ca", "1a", 0, 0, 0], ["Sb", "2d", "1/3", "2/3", 0.5], ["O", "6k", 0.3682, 0, 0.2832]], "relaxed_in": "r²SCAN", "starting_structure": "a measured one from the Crystallography Open Database"}, "ground_state": {"method": "r²SCAN", "program": "our DFT code", "energy_above_hull_meV_per_atom": 0, "magnetic_order": "none"}, "notes_on_the_results": {"notes": ["Aligned by the mean electrostatic potential, HSE06's valence-band top lies 0.86 eV below r²SCAN's, and its conduction-band bottom 0.32 eV above r²SCAN's, whose gap is 3.59 eV with the supercell's settings. These values leave out spin–orbit coupling, which hardly changes the ground state's gap. Unless it is said below, a deep level stays put while those edges move, so its depth changes by that edge's shift.", "The formation energies and levels are from single points in our DFT code with r²SCAN, at the same k-point, on the structures that VASP relaxed: the perfect cell's and the defect's at charges of +2 and 0, and also as the trapped electron distorts it. The elements' energies are our DFT code's too, as the chemical potentials are. The structures, the spins, the orbitals that decide which states count, the band masses and the relaxation that follows a capture are VASP's. So are r²SCAN's own gap and band edges above.", "It isn't known whether the defect can turn negative.", "At a charge of +2, it has 6 O at 2.25 Å. At a charge of +1 the defect has the localised electron. 31% of its orbital is on one Sb, with 62% in all on six O nearby. The Sb's 6 bonds to O, of 1.94 to 2.07 Å, lengthen by between 0.07 and 0.22 Å.", "From its element at 0 K, whatever else that would form, it costs 5.19 eV less.", "The following capture's numbers are only for information, and aren't settled, since the energy of one of its two charges isn't. At a charge of +1 the defect can capture a hole from the valence-band top, which frees 3.66 eV. The atoms then move, by 2.2 amu^½ Å in mass-weighted distance, and give 1.48 eV to phonons, so the emission peaks at 2.18 eV. Of that relaxation, 0.34 eV is the correction for the cell's size, mostly for the ions' polarisation beyond it. The motion and its forces are only those within the cell. By the forces that set off that motion, the phonons' mean energy is 62 meV, and so the Huang–Rhys factor is 24. That makes the band 0.71 eV wide at half its height in the cold, and 0.78 eV at 300 K. The two states' parabolas cross 0.80 eV up, which is the classical barrier to capture without light. Any error in HSE06's gap passes into these energies.", "These further numbers aren't settled. By r²SCAN's own states, at +2 and 0, without the trapped one, (+2/0) lies 0.21 eV below the conduction-band bottom.", "At a charge of +1 the electron is loosely trapped. In our tests such ones came out up to 1.1 eV deeper than in HSE06, so that charge's energy and levels aren't settled. Whether a charge more negative than +1 is stable isn't known, since that turns on an energy that this method can't give.", "These numbers aren't settled, and are only for information. With the Fermi level at the valence-band top, the formation energy came out at −0.08 eV at a charge of +1 and 4.63 eV or less at 0. A bound isn't a run's energy, but that of the next charge with a weakly bound carrier added. A localised carrier's energy is from an orbital of the distorted cell without it, and moves with its band edge from r²SCAN to HSE06. Counted from the valence-band top, the runs put the level (+2/+1) at 3.66 eV.", "O₂ is taken as no richer than at 1000 K and 1 bar, and all else is at 0 K. With the Fermi level less than 1.87 eV above the valence-band top its energy is below zero, so it would form until it had pushed the Fermi level back."]}, "run_times": {"this_property": ["Our DFT code, r²SCAN single point (9 atoms, 96 k-points): 4 s on 4 vCPUs (AMD EPYC).", "Our DFT code, HSE06 single point with band energies (9 atoms, 4×4×4 k-mesh, bands at 2 k-points): 21 s on 16 vCPUs (AMD EPYC).", "Our DFT code, r²SCAN single point with band energies (9 atoms, 150 k-points, bands at 4 k-points): 7 s on 4 vCPUs (AMD EPYC).", "Our DFT code, r²SCAN DFPT Γ-point phonons, permittivity and Born charges with their ground state (9 atoms, 96 k-points, further k-points of its own for the field's response): 13 s on 16 vCPUs (AMD EPYC).", "pydefect, finite-size charge corrections, 10 runs: 2 to 4 s each on 4 vCPUs (AMD EPYC), summing to 30 s.", "Our DFT code, r²SCAN single point, 4 runs (1 k-point): from 16 s (73 atoms, charged cell) to 37 s (73 atoms, spin-polarised) on 4 vCPUs (Intel Xeon), summing to 96 s.", "Our DFT code, r²SCAN single point with band energies (9 atoms, 150 k-points, bands at 18 k-points): 6 s on 4 vCPUs (Intel Xeon).", "Its runs, timed or not, include those on the perfect crystal, and any on an element, but not those behind its hull of competing phases."]}}